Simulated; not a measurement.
{"formula": "La4IrGa12", "space_group": "Im-3m", "property": "optical response and colour of a metal", "method": {"name": "r²SCAN", "program": "dft", "known_error": "In our tests on 21 metals, its reflectance near 633 nm missed the measured one by 4 percentage points in the median, but by 19 to 28 in copper, TiN and AuAl₂, and in an earlier test by 38 in VN."}, "notes": ["The spectrum is that of independent particles, without local fields or spin–orbit coupling. The free electrons' damping isn't calculated, but taken as 0.1 eV. The transitions between bands are smeared by 0.1 eV, and their lifetimes, which would smooth peaks and dips, are left out.", "A reflectance is a flat surface's at normal incidence, and the colour is that of its mirror reflection in daylight. They and ε are means over polarisations. The film is free-standing and has that mean ε, and the sunlight is AM1.5G. The sphere is far smaller than the wavelength, and a value for a range is a mean over photon energy.", "r²SCAN misplaces the f levels of La, so the transitions from or to them are unreliable.", "The lowest plasmon is taken as the first energy at which ε₁ rises through zero with an ε₂ under 2, or under 5 if that zero is sharp. The strongest peak of energy loss can lie far higher. Over 8 eV ε₁ often grazes zero, so the plasmon can be many eV wide, and another zero could have counted. Its energy hasn't been tested against measurement."], "values": {"unscreened_plasma_energy_of_free_electrons_eV": 3.59, "lowest_plasmon_eV": 13.76, "interband_onset_eV": null, "reflectance_percent": {"450 nm": 63, "550 nm": 63, "633 nm": 62, "650 nm": 62}, "permittivity_at_633_nm": {"ε1": -4.8, "ε2": 29}, "interband_ε2": {"0.5 eV": 87, "0.75 eV": 54, "1 eV": 33, "1.25 eV": 48, "1.5 eV": 35, "2 eV": 28, "3 eV": 14, "5 eV": 9.3}, "plasmonic_quality_−ε1/ε2_at_633_nm": 0.17, "colour_CIELAB": {"L*": 83, "a*": 0, "b*": 0, "C*": 1}, "sunlight_absorbed_by_an_opaque_piece_percent": 35, "daylight_through_a_10_nm_film_percent": 16, "absorption_of_a_small_sphere_in_water_um2_per_um3": {"400 to 700 nm": 13, "700 to 1350 nm": 3.8}, "mean_interband_ε2_from_800_to_2500_nm": 48}, "structure": {"cell": {"a": 8.866}, "sites": [["La", "8c", 0.25, 0.25, 0.25], ["Ir", "2a", 0, 0, 0], ["Ga", "12d", 0.25, 0, 0.5], ["Ga", "12e", 0.2921, 0, 0]], "relaxed_in": "r²SCAN", "starting_structure": "a calculated one from the Alexandria database"}, "ground_state": {"method": "r²SCAN", "program": "dft", "energy_above_hull_meV_per_atom": 99, "magnetic_order": "none"}, "notes_on_the_results": {"notes": ["The mean ε₁ first rises through zero at 1.00 eV, but with an ε₂ of 34 that is too damped to count as a plasmon. The lowest zero that is sharp, or has little loss, is the plasmon at 13.76 eV.", "Up to 8 eV, the mean ε₂ of the transitions between bands has a local peak of 52 at 1.3 eV. It is already over 1 at 0.3 eV, the lowest energy that is looked at, so no onset is given. A clear window, in which it stays under 1 just above the plasmon, is looked for only where the plasmon lies under 5 eV.", "The absorption of a small sphere of it in water has no strong, clear peak between 0.5 and 5 eV, but rises to 55 μm² per μm³ by 5 eV. The sphere's plasmon needs ε₁ near −3.5 and a small ε₂."]}, "run_times": {"this_property": ["r²SCAN single point with independent-particle optics (17 atoms, 6×6×6 k-mesh, 263 bands, k·p interpolation between the k-points): 1.7 min on 4 vCPUs (AMD EPYC)."]}}